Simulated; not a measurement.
{"formula": "LaY3Pd4", "space_group": "Pm", "property": "optical response and colour of a metal", "method": {"name": "r²SCAN", "program": "dft", "known_error": "In our tests on 21 metals, its reflectance near 633 nm missed the measured one by 4 percentage points in the median, but by 19 to 28 in copper, TiN and AuAl₂, and in an earlier test by 38 in VN."}, "notes": ["The spectrum is that of independent particles, without local fields or spin–orbit coupling. The free electrons' damping isn't calculated, but taken as 0.1 eV. The transitions between bands are smeared by 0.1 eV, and their lifetimes, which would smooth peaks and dips, are left out.", "A reflectance is a flat surface's at normal incidence, and the colour is that of its mirror reflection in daylight. They and ε are means over polarisations. The film is free-standing and has that mean ε, and the sunlight is AM1.5G. The sphere is far smaller than the wavelength, and a value for a range is a mean over photon energy.", "r²SCAN misplaces the f levels of La, so the transitions from or to them are unreliable.", "The lowest plasmon is taken as the first energy at which ε₁ rises through zero with an ε₂ under 2, or under 5 if that zero is sharp. The strongest peak of energy loss can lie far higher. Over 8 eV ε₁ often grazes zero, so the plasmon can be many eV wide, and another zero could have counted. Its energy hasn't been tested against measurement."], "values": {"unscreened_plasma_energy_of_free_electrons_eV": 3.23, "least_unscreened_plasma_energy_over_polarisations_eV": 2.64, "polarisation_of_plasmon_and_onset": "in the direction in which the crystal conducts best", "lowest_plasmon_eV": 11.19, "interband_onset_eV": null, "reflectance_percent": {"450 nm": 43, "550 nm": 50, "633 nm": 53, "650 nm": 53}, "permittivity_at_633_nm": {"ε1": -1.9, "ε2": 16}, "interband_ε2": {"0.5 eV": 62, "0.75 eV": 46, "1 eV": 34, "1.25 eV": 24, "1.5 eV": 18, "2 eV": 16, "3 eV": 9.9, "5 eV": 7.1}, "plasmonic_quality_−ε1/ε2_at_633_nm": 0.12, "colour_CIELAB": {"L*": 76, "a*": 1, "b*": 7, "C*": 7}, "sunlight_absorbed_by_an_opaque_piece_percent": 44, "daylight_through_a_10_nm_film_percent": 32, "width_of_hyperbolic_range_eV": 0.0, "absorption_of_a_small_sphere_in_water_um2_per_um3": {"400 to 700 nm": 21, "700 to 1350 nm": 6.7}, "mean_interband_ε2_from_800_to_2500_nm": 35}, "structure": {"cell": {"a": 5.579, "b": 4.651, "c": 7.102, "beta": 91.31}, "sites": [["La", "1a", 0, 0, 0], ["Y", "1a", 0.2144, 0, 0.5007], ["Y", "1b", 0.4988, 0.5, 0.1356], ["Y", "1b", 0.7098, 0.5, 0.6272], ["Pd", "1a", 0.5107, 0, 0.8549], ["Pd", "1a", 0.6975, 0, 0.3602], ["Pd", "1b", 0.0095, 0.5, 0.2908], ["Pd", "1b", 0.2113, 0.5, 0.7616]], "relaxed_in": "r²SCAN", "starting_structure": "a guess, made by putting other elements into another crystal's structure, and relaxing or resizing it with learned potentials"}, "ground_state": {"method": "r²SCAN", "program": "dft", "energy_above_hull_meV_per_atom": 9, "magnetic_order": "none"}, "notes_on_the_results": {"notes": ["The free electrons' plasma energy is 3.23 eV (3.7 along b, 3.3 at 5° from c and 2.6 nearly perpendicular to the bc plane). The plasmon is given for light polarised in the direction in which the crystal conducts best. That polarisation's ε₁ first rises through zero at 2.23 eV, but with an ε₂ of 10 that is too damped to count as a plasmon. The lowest zero that is sharp, or has little loss, is the plasmon at 11.19 eV.", "For light polarised in the direction in which the crystal conducts best, the ε₂ of the transitions between bands is already over 1 at 0.3 eV, the lowest energy that is looked at, so no onset is given. A clear window, in which it stays under 1 just above the plasmon, is looked for only where the plasmon lies under 5 eV.", "At 633 nm, by axis, ε is −5.2 + 18i at 12° from c, −1.4 + 11i along b and 0.78 + 20i at 13° from a. Depending on the polarisation, the reflectance runs from 46 to 58%, a contrast of 12 points.", "The absorption of a small sphere of it in water has no strong, clear peak between 0.5 and 5 eV, but rises to 69 μm² per μm³ by 5 eV. The sphere's plasmon needs ε₁ near −3.5 and a small ε₂.", "From 2.24 eV to 4.53 eV, ε₁ is negative for one polarisation and positive for another, and that is the widest of several such stretches. But to count as hyperbolic it has to be larger in size than ε₂ in both, and no such range is 0.05 eV wide. Within that stretch it comes nearest at 3.32 eV, where ε is −1.6 + 9.1i perpendicular to the ab plane and 3.4 + 9.7i along b."]}, "run_times": {"this_property": ["r²SCAN single point with independent-particle optics (8 atoms, 336 k-points, 168-point k-mesh for the optics, 159 bands, k·p interpolation between the k-points): 2.5 min on 4 vCPUs (AMD EPYC)."]}}